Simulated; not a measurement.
{"material": "amorphous SiO₂/largely crystalline HfO₂ with an oxide layer of 75% Ba and 25% Mg", "family": "dipole layers between amorphous silica and largely crystalline hafnia", "design": {"dopant": "Ba", "codopant": "Mg", "share": 25}, "added_cations_1e14_per_cm2": {"Ba": 5.44, "Mg": 1.81}, "method": "Learned potentials made this structure. NEP89 quenched the two films, and PET-MAD relaxed them, and then, with every mass set to 25 u, melted the middle of the stack at 5000 K, held it at 3200 K for 4.5 ps, cooled it to 1400 K in 9 ps and then to 100 K, and relaxed it. r²SCAN at 500 eV (PAW, Γ point, dipole correction) then relaxed it for up to 12 steps, towards 0.12 eV/Å. Atoms tagged 0 stayed where the potentials put them, and those tagged 2 moved as one body. The undoped stacks' and crystalline oxides' values were calculated beforehand in the DFT code, with the same PAW files. A threshold shift is the vacuum step of a blank, which is the same stack with a layer of HfO₂, less this stack's.", "check_against_measurements": "This method missed its check: for six elements, differences between mean shifts were 0.32 V off, where 0.25 was allowed and predicting no change gives 0.44. That supports a large change's direction, and not its size. The other quantities are unchecked. No measured shift was compared for Ba.", "limits": "There is no silicon channel, gate metal or fixed charge, and the layer was put at the interface by hand. The potentials have no explicit long-range electrostatics. PET-MAD's energies favour large dipoles more than r²SCAN's do, so it probably exaggerates differences between layers. The slab's free faces can set its gap. The melt's height is fixed by an assumed volume for each oxide, which the added thickness mostly repeats.", "note": "This is one small glass. Its step scatters from glass to glass by 0.6 to 1.2 V, depending on the layer, so only the mean of many is a prediction. A state's shares are as the DFT code divides it among the atoms, and another division would give other shares.", "zero_of_the_shifts": "The blank only adds HfO₂ to HfO₂, which should shift nothing, yet its vacuum step lies 0.26 ± 0.05 V from that of the stack with no layer, for an unknown cause. So the zero of these shifts is unsure by about that much, and those from the blank were mostly more negative than the measured ones.", "threshold_shift_of_all_cells_V": {"mean": -1.314, "standard_error": 0.082, "cells": 126, "mean_from_the_stack_with_no_layer": -1.048}, "r2SCAN": {"vacuum_step_hafnia_less_silica_eV": -1.679, "slab_gap_eV": 3.409, "highest_filled_state_shares": {"O": 0.94, "Si": 0.04, "Hf": 0.0, "Ba": 0.02, "Mg": 0.0}, "lowest_empty_state_shares": {"O": 0.45, "Si": 0.0, "Hf": 0.53, "Ba": 0.02, "Mg": 0.0}, "threshold_shift_V": 0.624, "largest_force_left_eV_per_angstrom": 0.257, "dopants": {"Ba": {"effective_coordination_number": 4.81, "oxygen_bond_angstrom": 2.654, "share_of_its_oxygens_on_Si": 0.68, "share_of_its_oxygens_on_Hf": 0.36}, "Mg": {"effective_coordination_number": 4.19, "oxygen_bond_angstrom": 2.004, "share_of_its_oxygens_on_Si": 0.5, "share_of_its_oxygens_on_Hf": 0.5}}, "Si_O_Si_bridges": 42, "oxygens_on_one_Si": 12, "O_O_bonds": 0}, "structure_from_the_learned_potentials": {"cell_angstrom": [10.5, 10.5, 29.0], "elements": "O Si O O O Si Si Si Si O O Si O O Si O O Si O O O Si O O O O O Si Si Si O O O O O Si O Si O Si O O O Si Si O O O Si Si O O Si O Si O O O O O O Si O O Si O O O O O O Si Hf O O Hf O Hf O Hf O O Hf O Hf O O O O O Hf Hf Hf O O Hf O O O Hf O Hf O Hf O O O O Hf Hf Hf Hf O Hf O O O Hf O O O O O Hf O Hf O O O O Hf O O O O Hf O O O O O Hf O O Ba O O Ba O Ba O O Mg O Ba Ba O Mg Ba O", "tags": "0001011010000111101011011110001101000101110000011001111010000110010101112222112111222211111122212211222211112211122221122121221111122111212222111111111111111111", "positions_angstrom": [[9.705, 2.914, 5.12], [5.353, 4.503, 6.531], [2.316, 9.972, 5.645], [6.394, 3.184, 10.094], [0.91, 6.389, 7.461], [9.436, 5.588, 11.757], [5.241, 0.201, 11.69], [0.956, 6.766, 5.862], [2.16, 5.246, 15.359], [6.154, 0.969, 7.727], [7.594, 1.298, 5.558], [10.492, 2.656, 8.271], [0.578, 3.699, 7.175], [9.009, 6.486, 10.417], [4.762, 2.852, 10.502], [1.548, 7.392, 9.732], [2.3, 9.881, 9.947], [9.18, 1.547, 5.897], [5.12, 10.232, 10.095], [6.654, 5.392, 6.152], [1.901, 2.844, 11.107], [2.186, 8.449, 10.765], [1.204, 1.643, 8.649], [0.212, 7.671, 15.043], [9.027, 9.281, 12.182], [4.886, 1.801, 11.763], [8.392, 4.445, 12.104], [7.882, 5.614, 7.157], [3.874, 9.891, 6.182], [2.011, 6.292, 8.647], [9.743, 6.481, 13.093], [6.457, 6.091, 9.921], [5.508, 2.968, 6.014], [2.754, 5.872, 14.019], [10.183, 0.298, 5.547], [0.75, 9.684, 6.11], [4.953, 0.424, 5.479], [7.767, 7.052, 9.521], [9.308, 1.839, 7.496], [1.143, 4.025, 10.422], [10.333, 10.476, 10.196], [4.344, 4.321, 10.866], [0.666, 5.363, 5.038], [6.073, 1.426, 6.161], [3.725, 6.947, 6.344], [9.153, 5.271, 6.313], [5.13, 4.514, 8.152], [1.998, 4.833, 9.3], [10.417, 10.021, 11.799], [10.303, 4.247, 5.854], [4.221, 5.457, 5.887], [10.212, 3.433, 9.652], [1.077, 0.066, 9.092], [7.473, 8.535, 10.106], [6.307, 4.587, 9.265], [3.804, 10.355, 7.746], [0.056, 0.784, 12.745], [2.442, 7.147, 5.408], [4.506, 8.368, 6.107], [0.769, 9.697, 7.744], [0.193, 8.203, 5.645], [7.509, 8.961, 11.692], [6.879, 10.499, 11.848], [7.91, 7.113, 7.808], [4.909, 0.551, 8.696], [8.599, 6.048, 15.489], [7.689, 4.542, 8.378], [4.264, 1.97, 9.226], [3.37, 6.848, 7.94], [3.255, 7.748, 11.692], [0.462, 5.057, 11.464], [9.984, 6.277, 14.708], [0.902, 6.572, 23.523], [0.894, 2.569, 21.955], [0.902, 5.095, 22.139], [4.4, 1.318, 23.535], [9.719, 9.121, 20.275], [2.669, 10.022, 18.537], [2.652, 5.421, 23.955], [0.681, 2.612, 19.744], [1.145, 0.736, 19.14], [6.252, 6.7, 19.37], [6.149, 3.981, 22.429], [6.152, 0.169, 23.962], [0.898, 1.314, 23.535], [7.898, 10.348, 22.141], [6.075, 9.047, 20.33], [2.655, 3.449, 20.154], [2.631, 6.357, 19.479], [4.12, 0.819, 18.958], [4.773, 2.76, 16.147], [4.668, 2.55, 19.82], [7.9, 6.57, 23.526], [4.397, 7.818, 21.948], [0.9, 10.35, 22.134], [4.16, 9.99, 15.004], [2.649, 2.611, 23.909], [7.895, 2.571, 21.949], [7.855, 9.321, 18.314], [9.825, 10.255, 18.404], [6.152, 7.861, 23.903], [7.899, 1.319, 23.533], [4.401, 10.346, 22.146], [2.65, 3.979, 22.433], [9.639, 3.731, 20.382], [9.307, 1.646, 18.847], [2.646, 8.87, 20.319], [7.747, 3.968, 18.027], [6.15, 9.232, 22.431], [9.649, 9.235, 22.419], [5.939, 10.33, 18.126], [2.597, 4.722, 18.2], [4.36, 3.674, 18.085], [4.401, 6.565, 23.53], [2.644, 7.864, 23.9], [9.642, 2.615, 23.911], [7.896, 7.82, 21.94], [0.825, 7.539, 19.819], [2.845, 3.824, 15.836], [9.651, 5.426, 23.953], [4.399, 5.094, 22.14], [6.019, 1.395, 16.908], [9.65, 7.866, 23.89], [4.524, 7.634, 19.879], [4.397, 2.567, 21.95], [2.649, 9.232, 22.425], [0.508, 4.984, 15.057], [10.006, 10.249, 16.472], [9.543, 6.726, 19.47], [4.408, 8.786, 18.304], [7.894, 7.862, 19.833], [9.651, 0.171, 23.951], [6.15, 5.419, 23.954], [0.924, 3.737, 18.142], [4.551, 9.998, 12.936], [7.852, 2.935, 19.65], [2.645, 0.169, 23.954], [6.11, 3.848, 20.361], [7.9, 5.098, 22.138], [0.902, 7.82, 21.937], [6.147, 2.612, 23.904], [9.648, 3.983, 22.434], [6.464, 1.415, 19.511], [2.625, 8.864, 14.607], [8.818, 3.207, 16.068], [5.76, 9.383, 16.103], [4.098, 1.475, 14.799], [5.073, 6.076, 12.494], [2.332, 6.096, 16.748], [8.516, 2.164, 11.327], [0.948, 8.722, 18.193], [2.759, 10.312, 16.619], [1.989, 7.593, 13.363], [1.031, 8.825, 11.928], [6.494, 5.896, 16.905], [8.201, 8.972, 14.963], [6.866, 7.969, 12.733], [1.193, 9.07, 15.991], [2.108, 2.256, 13.388], [6.031, 3.946, 15.385]]}, "structure_after_r2SCAN": {"cell_angstrom": [10.5, 10.5, 29.0], "elements": "O Si O O O Si Si Si Si O O Si O O Si O O Si O O O Si O O O O O Si Si Si O O O O O Si O Si O Si O O O Si Si O O O Si Si O O Si O Si O O O O O O Si O O Si O O O O O O Si Hf O O Hf O Hf O Hf O O Hf O Hf O O O O O Hf Hf Hf O O Hf O O O Hf O Hf O Hf O O O O Hf Hf Hf Hf O Hf O O O Hf O O O O O Hf O Hf O O O O Hf O O O O Hf O O O O O Hf O O Ba O O Ba O Ba O O Mg O Ba Ba O Mg Ba O", "tags": "0001011010000111101011011110001101000101110000011001111010000110010101112222112111222211111122212211222211112211122221122121221111122111212222111111111111111111", "positions_angstrom": [[9.705, 2.914, 5.12], [5.353, 4.503, 6.531], [2.316, 9.972, 5.645], [6.344, 3.322, 10.163], [0.91, 6.389, 7.461], [9.447, 5.685, 11.797], [5.343, 0.2, 11.676], [0.956, 6.766, 5.862], [2.194, 5.731, 15.158], [6.154, 0.969, 7.727], [7.594, 1.298, 5.558], [10.492, 2.656, 8.271], [0.578, 3.699, 7.175], [8.982, 6.456, 10.388], [4.742, 2.862, 10.54], [1.585, 7.403, 9.745], [2.346, 9.938, 9.841], [9.18, 1.547, 5.897], [5.168, 10.227, 10.09], [6.654, 5.392, 6.152], [1.71, 2.791, 11.117], [2.278, 8.529, 10.664], [1.204, 1.643, 8.649], [-0.089, 8.417, 14.909], [9.097, 9.133, 12.035], [5.061, 1.792, 11.73], [8.452, 4.515, 12.231], [7.882, 5.614, 7.157], [3.874, 9.891, 6.182], [2.011, 6.292, 8.647], [9.728, 6.741, 12.997], [6.429, 6.122, 9.887], [5.508, 2.968, 6.014], [2.872, 6.377, 13.879], [10.183, 0.298, 5.547], [0.75, 9.684, 6.11], [4.953, 0.424, 5.479], [7.762, 7.06, 9.498], [9.308, 1.839, 7.496], [1.084, 4.05, 10.434], [10.355, 10.504, 10.183], [4.133, 4.223, 11.014], [0.666, 5.363, 5.038], [6.073, 1.426, 6.161], [3.725, 6.947, 6.344], [9.153, 5.271, 6.313], [5.13, 4.514, 8.152], [1.966, 4.841, 9.319], [10.416, 10.013, 11.769], [10.303, 4.247, 5.854], [4.221, 5.457, 5.887], [10.172, 3.484, 9.614], [1.076, 0.084, 9.07], [7.462, 8.544, 10.04], [6.315, 4.63, 9.232], [3.804, 10.355, 7.746], [-0.161, 0.75, 12.775], [2.442, 7.147, 5.408], [4.506, 8.368, 6.107], [0.769, 9.697, 7.744], [0.193, 8.203, 5.645], [7.55, 8.916, 11.632], [6.985, 10.479, 11.824], [7.91, 7.113, 7.808], [4.909, 0.551, 8.696], [8.565, 6.56, 15.418], [7.689, 4.542, 8.378], [4.285, 1.971, 9.248], [3.37, 6.848, 7.94], [3.48, 7.986, 11.525], [0.449, 5.086, 11.503], [9.907, 6.922, 14.602], [0.755, 7.314, 23.293], [0.746, 3.311, 21.725], [0.754, 5.837, 21.909], [4.253, 2.06, 23.305], [9.603, 9.858, 20.056], [2.514, 10.78, 18.326], [2.504, 6.163, 23.725], [0.52, 3.333, 19.567], [0.999, 1.48, 18.944], [6.107, 7.465, 19.086], [6.002, 4.723, 22.199], [6.005, 0.911, 23.732], [0.751, 2.056, 23.305], [7.751, 11.09, 21.911], [5.924, 9.791, 20.084], [2.511, 4.196, 19.992], [2.49, 7.118, 19.322], [3.988, 1.434, 18.957], [4.452, 3.338, 15.81], [4.56, 3.221, 19.588], [7.753, 7.312, 23.296], [4.249, 8.56, 21.718], [0.753, 11.092, 21.904], [4.148, 10.561, 14.958], [2.501, 3.353, 23.68], [7.748, 3.313, 21.72], [7.773, 10.068, 18.125], [9.695, 11.015, 18.181], [6.005, 8.603, 23.673], [7.752, 2.061, 23.304], [4.254, 11.088, 21.916], [2.503, 4.721, 22.204], [9.489, 4.489, 20.148], [9.212, 2.423, 18.63], [2.484, 9.613, 20.103], [7.579, 4.627, 17.738], [6.002, 9.974, 22.201], [9.502, 9.977, 22.19], [5.789, 10.96, 17.972], [2.507, 5.427, 18.187], [4.136, 4.259, 17.848], [4.253, 7.307, 23.3], [2.496, 8.606, 23.67], [9.495, 3.357, 23.681], [7.748, 8.562, 21.71], [0.665, 8.325, 19.61], [2.544, 4.158, 15.418], [9.504, 6.168, 23.723], [4.252, 5.836, 21.91], [5.583, 1.949, 16.724], [9.503, 8.608, 23.66], [4.371, 8.366, 19.646], [4.249, 3.309, 21.72], [2.501, 9.974, 22.196], [0.544, 5.77, 15.042], [9.919, 11.094, 16.265], [9.411, 7.46, 19.262], [4.202, 9.491, 18.071], [7.758, 8.576, 19.586], [9.504, 0.913, 23.721], [6.003, 6.161, 23.724], [0.815, 4.478, 17.96], [4.691, 10.097, 13.004], [7.699, 3.693, 19.395], [2.498, 0.911, 23.724], [5.963, 4.587, 20.124], [7.752, 5.84, 21.908], [0.755, 8.562, 21.707], [6.0, 3.354, 23.674], [9.501, 4.725, 22.204], [6.356, 2.156, 19.25], [2.563, 9.45, 14.601], [9.274, 4.017, 16.129], [5.764, 9.919, 16.035], [4.045, 1.972, 14.422], [5.164, 5.996, 12.497], [2.632, 6.501, 16.536], [8.478, 2.247, 11.275], [0.802, 9.466, 17.954], [2.634, 11.156, 16.426], [2.478, 8.141, 13.24], [1.184, 8.972, 11.888], [6.289, 6.498, 16.548], [8.109, 9.687, 14.743], [6.866, 7.98, 12.69], [1.025, 9.79, 15.775], [1.752, 2.41, 13.43], [5.525, 4.66, 15.013]]}, "run_times": ["melt and quench of 2 cells with the learned potential PET-MAD, 64 runs (160 atoms): 1,938 to 5,224 s each on 4 vCPUs (AMD EPYC, Intel Xeon).", "r²SCAN relaxation, 127 runs (160 atoms): 118 to 1,087 s each on 16 vCPUs (AMD EPYC, Intel Xeon).", "HSE06 single point, 4 runs (160 atoms): 480 to 941 s each on 16 vCPUs (AMD EPYC, Intel Xeon)."]}